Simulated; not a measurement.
{"title": "Diffusion of Mo through TaSi₂, by Ta vacancies", "series": ["Guests in TaSi₂, on the Ta site", "Mo in silicides, on a metal's site"], "method": "Plane-wave PAW DFT in our DFT code, in a neutral periodic cell of the ideal crystal, of fixed size, at 0 K, with no zero-point energy or spin–orbit coupling. The learned potential PET-OMat-S 1.0 proposed starting structures, and gives none of the values. r²SCAN relaxed them with quicker settings: a 2×2×2 k-mesh, a smearing of 0.2 eV, coarser grids, larger cores for a host's late metals, and plane waves that fade out around 390 eV. r²SCAN's energies are single points at those structures, on a 5×5×5 mesh (interpolated from a coarser one) with that cutoff at 450 eV and a search for lower electronic and magnetic states, and are extrapolated from a smearing of 0.1 eV to none. PBEsol, RPBE and optB86b-vdW gave single points on the coarse mesh, with spin only where r²SCAN has moments and with those structures stretched to each one's own lattice, and take r²SCAN's correction for the mesh. Tantalum has 13 valence electrons.", "search": "The potential found 12 forms and tried 47 paths between them. r²SCAN then made 14 relaxations, screened the saddles that could matter by single points, and made 7 climbing-image elastic bands, from bent starts. No saddle's vibrations were calculated. The search allows one vacancy, within 5.9 Å of the guest, and at most one host atom on a wrong site, so it leaves out clusters of vacancies. This is diffusion through the perfect lattice, while in a real film grain boundaries are often much faster.", "definitions": "The migration barrier is the highest saddle of the lowest path found on which the guest can travel without end, over the defect's lowest form. The pair has to travel as a whole, so the vacancy must also get round the guest, or leave it and come back. A binding energy is positive where the two attract. The activation energies are the highest saddle over the lone guest on its site, with and without the cost of making the vacancy, and hold at low temperature while few guests are paired. But where a vacancy costs less than the binding energy, most guests on these sites are paired in equilibrium, so the one with equilibrium vacancies counts from the pair, and equals the migration barrier. Clusters aren't allowed for. A guest that prefers another sort of site has to pay that difference too. A removed host atom goes to a reservoir at either of two limits. Each is where the host meets that pure element (body-centred cubic Ta; diamond-cubic Si) or, if that comes first, where the other element's vacancies cost nothing. Each method has its own limits, which are named as in r²SCAN. These are outer bounds, which ignore antisites, the host's other compounds and any that the guest would form. A relaxation volume is by how much the defect would swell the crystal at a fixed shape (which the bulk modulus also assumes), and directions are on the conventional cell's three axes.", "known_errors": "Against measurements, the main method's activation energies with equilibrium vacancies, taken at a pure element's chemical potential or midway between the two and not at these records' narrower limits, were 51% off on average (2.25 eV, and at worst 101% too high, for Mo in MoSi₂) for 10 cases in TiC, ZrC, NbC, NiAl, MoSi₂, TiSi₂, CoSi₂ and TiN, and 9 were too high. That misses our mark for the values. The other functionals erred alike. The cell's size and the search's limits explain a part. The rest, which wasn't tested, is probably that real samples are off stoichiometry, and diffuse by clusters of defects or along boundaries. So diffusion in a real film may be many decades faster. The barrier wasn't checked apart from the other terms. In tests, a final mesh 1.6 times as dense moved 9 barriers by 0.01 eV on average (0.4% of their size, and 0.03 eV at most), and 21 vacancies' formation energies by 0.03 eV on average (1.4% of their size, and 0.13 eV at most). Cells of twice the size moved 14 barriers by 0.09 eV on average (3.0% of their size, and 0.39 eV at most), and 12 vacancies' formation energies by 0.07 eV on average (2.3% of their size, and 0.29 eV at most). VASP in our DFT code's place moved 7 barriers by 0.01 eV on average (0.3% of their size, and 0.02 eV at most), and 4 vacancies' formation energies by 0.01 eV on average (0.3% of their size, and 0.02 eV at most). The search can miss a lower path or form. Of 53 routes that a test searched again, twice as hard and with other potentials, 4 ended with a saddle or a resting form over 0.1 eV lower, and 2 with one that much higher, by up to 23% of the barrier. Binding energies are less sure in proportion. The denser mesh moved 7 of them by 0.03 eV on average (9% of their size, and 0.06 eV at most), and the larger cells moved 10 by 0.04 eV (10%, and 0.14 eV at most).", "doubts": ["Some of these results are doubtful; see the notes after them."], "host": {"name": "TaSi₂", "structure": "CrSi₂ type", "space_group": "P6_222 (180)", "r²SCAN lattice constants, Å": [4.777, 4.777, 6.556], "r²SCAN bulk modulus, GPa": 196, "supercell": "162 sites, at least 13.11 Å from their images", "formation energy, eV per atom": {"r²SCAN": -0.46, "PBEsol": -0.58, "RPBE": -0.44, "optB86b-vdW": -0.45}, "r²SCAN mean Bader charges, e": {"Ta": 0.94, "Si": -0.47}, "r²SCAN chemical potentials, in eV from the pure elements'": {"Ta-rich": {"Ta": 0.0, "Si": -0.69}, "Si-rich": {"Ta": -1.38, "Si": 0.0}}}, "values": {"migration barrier, eV": {"r²SCAN": 5.89, "PBEsol": 5.74, "RPBE": 5.46, "optB86b-vdW": 5.54}, "vacancy's formation energy, eV": {"against pure Ta": {"r²SCAN": 3.39, "PBEsol": 3.29, "RPBE": 2.99, "optB86b-vdW": 3.09}, "Ta-rich": {"r²SCAN": 3.39, "PBEsol": 3.29, "RPBE": 2.99, "optB86b-vdW": 3.09}, "Si-rich": {"r²SCAN": 2.02, "PBEsol": 1.54, "RPBE": 1.66, "optB86b-vdW": 1.73}}, "activation energy with equilibrium vacancies, eV": {"Ta-rich": {"r²SCAN": 9.09, "PBEsol": 8.86, "RPBE": 8.29, "optB86b-vdW": 8.46}, "Si-rich": {"r²SCAN": 7.71, "PBEsol": 7.11, "RPBE": 6.95, "optB86b-vdW": 7.1}}, "binding energy of the lowest pair, eV": {"r²SCAN": 0.2, "PBEsol": 0.17, "RPBE": 0.16, "optB86b-vdW": 0.17}, "activation energy at a fixed concentration of vacancies, eV": {"r²SCAN": 5.7, "PBEsol": 5.57, "RPBE": 5.29, "optB86b-vdW": 5.38}, "r²SCAN binding energy of a pair 4.98 Å apart, partly with the quicker settings, eV": 0.01, "the path's highest hop that moves the guest": {"in which": "the guest moves 3.27 Å", "its top over the lowest pair, eV": {"r²SCAN": 5.74, "PBEsol": 5.66, "RPBE": 5.33, "optB86b-vdW": 5.43}}, "directions": "That barrier is for travel along [0 0 1] or any equivalent. A vacancy that goes further than 5.9 Å from the guest wasn't tried, and might open more directions at that barrier.", "migration barrier in all three dimensions (an upper bound), eV": {"r²SCAN": 5.97, "PBEsol": 5.82, "RPBE": 5.54, "optB86b-vdW": 5.63}, "agreement": "r²SCAN, PBEsol, RPBE and optB86b-vdW put the migration barrier from 5.46 to 5.89 eV, a spread of 7% of r²SCAN's value."}, "rates": {"about": "Each is log₁₀ of a rate in s⁻¹, as ν exp(−E/kT) with that functional's energy. ν is 3.8 THz, the frequency in a sine-shaped well of the limiting hop's r²SCAN height, length and mass. That leaves out the entropy and the number of equivalent hops, which can add two or more decades, and an error of 0.1 eV is 0.75 decades at 400 °C.", "one pair's passages over the highest saddle": {"100 °C": {"r²SCAN": -67.0, "PBEsol": -64.9, "RPBE": -61.1, "optB86b-vdW": -62.3}, "400 °C": {"r²SCAN": -31.5, "PBEsol": -30.4, "RPBE": -28.3, "optB86b-vdW": -28.9}, "800 °C": {"r²SCAN": -15.1, "PBEsol": -14.4, "RPBE": -13.0, "optB86b-vdW": -13.5}}}, "the lowest form, in r²SCAN": {"form": "The guest is on a site of Ta, 0.03 Å from its centre. Empty site: Ta (3.3 Å from the guest).", "guest's nearest atoms' distances, Å": {"Si": [2.56, 2.56, 2.57, 2.58, 2.68, 2.68, 2.7, 2.7, 2.71, 2.82], "Ta": [3.22, 3.26, 3.27]}, "guest's Bader charge, e": 0.24, "guest's Bader volume, Å³": 15.0, "guest's moment, μB": 0.0, "relaxation volume, Å³": -7.8, "atoms around the guest (x y z from it, Å)": "Si 1.22 -0.65 -2.15; Si -1.27 0.64 -2.13; Si -1.26 -0.56 2.18; Si 1.20 0.65 2.19; Si -0.10 2.68 0.10; Si 2.35 1.30 0.02; Si -2.37 -1.30 0.01; Si 2.36 -1.31 0.03; Si -2.30 1.42 0.12; Si -0.01 -2.82 0.02; Ta 1.19 2.07 -2.16; Ta -1.23 -2.09 -2.18; Ta 1.20 -2.09 2.22"}, "the highest saddle, in r²SCAN": {"on a hop in which": "an atom of Ta moves 3.28 Å", "that atom's nearest atoms' distances, Å": {"Si": [2.42, 2.43, 2.46, 2.47, 2.86, 2.87]}, "guest's nearest atoms' distances, Å": {"Si": [2.57, 2.59, 2.59, 2.59, 2.6, 2.7, 2.71, 2.71, 2.76, 2.83], "Ta": [3.27, 3.27, 3.27]}, "guest's Bader charge, e": 0.28, "guest's Bader volume, Å³": 15.1, "guest's moment, μB": 0.0, "relaxation volume, Å³": 1.0, "atoms around the guest (x y z from it, Å)": "Si -1.24 -0.60 2.17; Si -2.40 0.96 -0.15; Si 1.25 -0.65 -2.17; Si -1.17 0.61 -2.23; Si 1.23 0.64 2.19; Si 0.15 2.70 -0.03; Si 2.38 1.29 0.01; Si 2.37 -1.32 0.02; Si -2.36 -1.43 0.00; Si 0.01 -2.83 0.01; Ta 1.20 -2.08 2.21; Ta 1.22 2.07 -2.22; Ta -1.20 -2.10 -2.21"}, "path": {"about": "Energies here are r²SCAN's with the quicker settings, over form A, which is the lowest with the final ones. These hops can be repeated without end, and each round advances the guest by 2.19 Å along [0 0 1] on average.", "forms": {"A": {"energy, eV": 0.0, "form": "The guest is on a site of Ta, 0.03 Å from its centre. Empty site: Ta (3.3 Å from the guest)."}, "B": {"energy, eV": 0.24, "form": "The guest is on a site of Ta, 0.03 Å from its centre. Empty site: Ta (4.8 Å from the guest)."}, "C": {"energy, eV": 0.34, "form": "The guest is on a site of Ta, 0.01 Å from its centre. Empty site: Ta (4.7 Å from the guest)."}, "D": {"energy, eV": 0.19, "form": "The guest is on a site of Ta, 0.01 Å from its centre. Empty site: Ta (5.0 Å from the guest)."}}, "hops": [{"from": "A", "to": "B", "in which": "an atom of Ta moves 3.28 Å", "top, eV": 5.94}, {"from": "B", "to": "C", "in which": "an atom of Ta moves 3.28 Å", "top, eV": 5.87}, {"from": "C", "to": "D", "in which": "an atom of Ta moves 3.29 Å", "top, eV": 5.85}, {"from": "D", "to": "A", "in which": "an atom of Ta moves 3.28 Å", "top, eV": 5.87}, {"from": "A", "to": "A", "in which": "the guest moves 3.27 Å", "top, eV": 5.76}]}, "notes_on_the_results": {"doubts": ["A host atom's hop limits the path, and atoms can take wrong sites well under its top. Cycles with two host atoms on wrong sites weren't tried, so the barrier is an upper bound.", "The search stopped with hops still untried that might give a lower path."]}, "run_times": ["r²SCAN relaxation of the perfect supercell, in our DFT code (162 atoms): 145 s on 16 vCPUs (AMD EPYC).", "r²SCAN single points at the full cutoff, on the fine mesh with a search for lower electronic states, and on the coarse mesh, in our DFT code, 10 runs (161 to 162 atoms): 263 to 1,441 s each on 32 vCPUs (AMD EPYC, Intel Xeon).", "single points in PBEsol, RPBE, optB86b-vdW, in our DFT code, 4 runs (161 to 162 atoms): 154 to 3,773 s each on 8 vCPUs (AMD EPYC).", "relaxations of a reference crystal or molecule in each functional, in our DFT code, 8 runs (1 to 9 atoms): 5 to 46 s each on 8 vCPUs (AMD EPYC).", "a search for forms and paths with the learned potential PET-OMat-S 1.0, which only proposes structures (161 atoms): 563 s on 8 vCPUs (Intel Xeon).", "a stretch of the search for the lowest path, which is many r²SCAN relaxations and elastic bands, in our DFT code, 8 runs (161 atoms): 3 to 5,673 s each on 16 vCPUs (AMD EPYC).", "a search for single sites' forms with the learned potential PET-OMat-S 1.0, which only proposes structures, 2 runs (161 to 162 atoms): 53 to 294 s each on 4 vCPUs (Intel Xeon).", "r²SCAN relaxations of one site, in our DFT code, 2 runs (161 to 162 atoms): 478 to 489 s each on 8 vCPUs (AMD EPYC)."]}